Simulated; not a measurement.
{"formula": "Li2EuGeS4", "space_group": "I-42m", "property": "effective masses", "method": {"name": "r²SCAN without spin–orbit coupling or phonons, as the bare bands' conductivity masses, averaged over each edge's carriers at 300 K", "program": "The DFT code and BoltzTraP2 26.3.1", "known_error": "We have no test on magnets or on bands as narrow as its holes', whose masses depend strongly on the functional, and whose real carriers often hop as small polarons."}, "notes": ["A carrier's mass is the harmonic mean over directions.", "The distance to the next band is the least at one k-point, among the states within 0.1 eV of the edge.", "Spin–orbit coupling on its heavy atoms can change the masses markedly.", "The moments are held in their order, which a real crystal may have lost at 300 K. Another order, even of nearly the same energy, can halve or double a heavy mass.", "Values are capped at 50 mₑ. A heavier mass is only rough, and the interpolation's noise can make it far too light.", "r²SCAN puts europium's filled 4f states too high, so the holes here may be theirs where a real crystal's aren't.", "The remaining notes are on the crystal's structure and ground state.", "r²SCAN can make the volume of a compound of divalent Eu 5% too small.", "r²SCAN puts europium's filled 4f states too high, so the real gap may be much wider than r²SCAN's.", "r²SCAN can choose the wrong magnetic order, or give one to a crystal that really has none."], "caution": "Some of these results are doubtful; see the notes after them.", "structure": {"cell": {"a": 6.539, "c": 7.691}, "sites": [["Li", "4d", 0, 0.5, 0.25], ["Eu", "2a", 0, 0, 0], ["Ge", "2b", 0, 0, 0.5], ["S", "8i", 0.1973, 0.1973, 0.336]], "relaxed_in": "r²SCAN", "starting_structure": "a measured one from the Crystallography Open Database"}, "values": {"electron_mass_mₑ": 0.48, "electron_masses_by_direction_mₑ": {"in the ab plane": 0.52, "along c": 0.42}, "electron_density_of_states_mass_mₑ": 0.47, "effective_density_of_conduction_states_at_300_K_per_cm3": 8.2e+18, "distance_to_the_next_conduction_band_of_its_spin_eV": 1.2, "hole_mass_mₑ": "over 50", "hole_masses_by_direction_mₑ": {"in the ab plane": "over 50", "along c": "over 50"}, "hole_density_of_states_mass_mₑ": 44, "effective_density_of_valence_states_at_300_K_per_cm3": 7.2e+21, "distance_to_the_next_valence_band_of_its_spin_eV": 0.0}, "ground_state": {"method": "r²SCAN", "program": "dft", "energy_above_hull_meV_per_atom": 0, "magnetic_order": "antiferromagnetic", "kind_of_order_is_decided_in_this_method": false}, "notes_on_the_results": {"notes": ["Holes: 160 mₑ in the ab plane and 200 along c, with a harmonic mean of 170. Their density-of-states mass, with all bands and valleys, is 43.7 mₑ. At the edge's own wavevector, the next band of its spin lies 0.04 eV lower. Among the states within 0.1 eV of the edge, that vertical distance falls to zero.", "The gap of these bands, 0.36 eV, is well under HSE06's, 2.13, so their edges may be other states than the real ones, or have other shapes.", "The magnetic cell is twice as large as the crystal's primitive cell. That folds the bands, so the next band can be the same one, brought from another wavevector.", "The remaining notes are on the crystal's structure and ground state.", "The magnetic order is undecided, since the lowest states are too close to rank with confidence."]}, "run_times": {"this_property": ["r²SCAN single point with band energies, 6 runs (16 atoms, 108 k-points, spin-polarised): from 15 s (bands at 24 k-points) to 90 s (bands at 320 k-points) on 16 vCPUs, summing to 3.5 min.", "BoltzTraP2, band interpolation and Boltzmann transport (16 atoms, 16 bands, 116 irreducible k-points): 9 s on 4 vCPUs (AMD EPYC).", "Together these used 56 vCPU-minutes."]}}